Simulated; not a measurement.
{"formula": "Hf3NiPd3As4", "space_group": "Pm", "property": "relaxed structure and formation energy", "method": {"name": "r²SCAN", "program": "dft", "known_error": "On compounds other than oxides and halides in our tests, it missed measured formation enthalpies by 0.06 eV per atom and volumes by 1.6% on average. Its competing phases and elements may have used any of our builds. Put on one zero, their energies agreed within 0.13 meV per atom in nine of ten, but about one magnetic run in fifty ended in another state."}, "notes": ["A learned potential took the relaxation's first steps, and DFT finished it. No distortion of lower symmetry was looked for, except any that an order of spins or orbitals brings, so the crystal may be unstable against one.", "The values with spin–orbit coupling rest on a further run, with no atom moved. All the others leave it out.", "The hull is built from a list of measured and predicted phases of these elements, in the same method. Most of those were relaxed by a learned potential and then loosely by DFT, which in a few left the potential's cell as it was.", "In our tests the cohesive energies of 22 transition metals missed by 0.4 eV per atom on average, and a compound carries its elements' errors in proportion.", "The states at the Fermi level are averaged over about 0.1 eV.", "A label such as Hf1 counts that element's sites, in the structure's order.", "Our list of phases has no other structure of this formula, so none was compared."], "values": {"formation_energy_eV_per_atom": -0.822, "energy_above_hull_meV_per_atom": 15, "cohesive_energy_eV_per_atom": 5.14, "band_gap_eV": 0.0, "states_at_fermi_level_per_eV_per_atom": 0.08, "unenhanced_sommerfeld_coefficient_mJ_per_K2_per_mol_of_atoms": 0.19, "density_g_per_cm3": 10.49, "volume_Å3_per_atom": 17.46, "magnetic_order": "none", "formation_energy_with_spin_orbit_eV_per_atom": -0.819, "band_gap_with_spin_orbit_eV": 0.0, "states_at_fermi_level_with_spin_orbit_per_eV_per_atom": 0.08, "dimensions_of_bonding": 3, "is_polar": true, "nearest_neighbours_Å": {"Ni–As": 2.4, "Pd–As": 2.45, "Hf–As": 2.63}, "neighbours": {"Hf1": "5 As (1 at 2.63, 2 at 2.66 and 2 at 2.78 Å), 2 Ni at 2.96 Å, 4 Pd (1 at 3.00, 2 at 3.02 and 1 at 3.32 Å) and 2 Hf at 3.34 and 3.46 Å [1 more As at 3.67 Å]", "Hf2": "5 As (1 at 2.71, 2 at 2.77 and 2 at 2.78 Å), 2 Ni at 2.95 Å, 4 Pd (1 at 2.97, 2 at 2.98 and 1 at 3.20 Å) and 4 Hf (1 at 3.34, 1 at 3.46 and 2 at 3.47 Å)", "Hf3": "5 As (2 at 2.74, 1 at 2.82 and 2 at 2.87 Å), 5 Pd (1 at 2.90, 2 at 2.92 and 2 at 3.02 Å), 1 Ni at 3.07 Å and 2 Hf at 3.47 Å", "Ni": "4 As (2 at 2.40, 1 at 2.44 and 1 at 2.63 Å), 2 Pd at 2.93 Å and 5 Hf (2 at 2.95, 2 at 2.96 and 1 at 3.07 Å) [NiAs₄ tetrahedron, angles 94 to 119°]", "Pd1": "4 As (1 at 2.53, 2 at 2.61 and 1 at 2.76 Å), 2 Pd at 2.79 Å and 4 Hf (2 at 2.92, 1 at 2.97 and 1 at 3.32 Å) [PdAs₄ tetrahedron, angles 95 to 118°]", "Pd2": "4 As (1 at 2.45, 2 at 2.49 and 1 at 2.56 Å), 2 Ni at 2.93 Å and 4 Hf (1 at 3.00, 2 at 3.02 and 1 at 3.20 Å) [PdAs₄ tetrahedron, angles 96 to 121°]", "Pd3": "4 As (1 at 2.52, 2 at 2.56 and 1 at 2.70 Å), 2 Pd at 2.79 Å and 5 Hf (1 at 2.90, 2 at 2.98 and 2 at 3.02 Å) [PdAs₄ tetrahedron, angles 95 to 119°]", "As1": "2 Ni at 2.40 Å, 2 Pd at 2.53 and 2.56 Å and 3 Hf (1 at 2.71 and 2 at 2.74 Å)", "As2": "4 Pd (1 at 2.45, 2 at 2.56 and 1 at 2.76 Å) and 3 Hf (1 at 2.63 and 2 at 2.87 Å)", "As3": "1 Ni at 2.44 Å, 3 Pd (2 at 2.61 and 1 at 2.70 Å) and 4 Hf (2 at 2.66 and 2 at 2.78 Å)", "As4": "3 Pd (2 at 2.49 and 1 at 2.52 Å), 1 Ni at 2.63 Å and 5 Hf (2 at 2.77, 2 at 2.78 and 1 at 2.82 Å)"}, "shortest_distances_of_other_pairs_Å": {"Ni–Ni": 3.85}, "lowest_mixture_of_other_formulas": [{"formula": "Hf3Pd4As4", "space_group": "Pm", "share_of_atoms": 0.645, "formation_energy_eV_per_atom": -0.847, "structure_is_from": "OQMD"}, {"formula": "Hf3Ni3As4", "space_group": "I-43d", "share_of_atoms": 0.299, "formation_energy_eV_per_atom": -0.851, "structure_is_from": "Alexandria"}, {"formula": "HfPd5As", "space_group": "P4/mmm", "share_of_atoms": 0.05, "formation_energy_eV_per_atom": -0.684, "structure_is_from": "Alexandria"}, {"formula": "NiPd2As2", "space_group": "Ibam", "share_of_atoms": 0.006, "formation_energy_eV_per_atom": -0.381, "structure_is_by_analogy": true}], "energy_above_that_mixture_meV_per_atom": 15}, "structure": {"cell": {"a": 6.537, "b": 3.849, "c": 7.638, "beta": 91.77}, "sites": [["Hf", "1a", 0, 0, 0], ["Hf", "1a", 0.4948, 0, 0.1245], ["Hf", "1b", 0.5696, 0.5, 0.4991], ["Ni", "1b", 0.191, 0.5, 0.2506], ["Pd", "1a", 0.3985, 0, 0.7418], ["Pd", "1a", 0.8928, 0, 0.3787], ["Pd", "1b", 0.6717, 0.5, 0.8719], ["As", "1a", 0.282, 0, 0.4231], ["As", "1a", 0.8139, 0, 0.6904], ["As", "1b", 0.2697, 0.5, 0.9407], ["As", "1b", 0.7927, 0.5, 0.1882]], "relaxed_in": "r²SCAN", "before_relaxation": {"source": "a calculated one from the Open Quantum Materials Database", "space_group": "Pm", "cell": {"a": 6.556, "b": 3.88, "c": 7.695, "beta": 91.47}, "sites": [["Hf", "1a", 0, 0, 0], ["Hf", "1a", 0.4944, 0, 0.125], ["Hf", "1b", 0.57, 0.5, 0.499], ["Ni", "1b", 0.1915, 0.5, 0.2518], ["Pd", "1a", 0.398, 0, 0.7424], ["Pd", "1a", 0.8938, 0, 0.378], ["Pd", "1b", 0.674, 0.5, 0.8708], ["As", "1a", 0.2825, 0, 0.4248], ["As", "1a", 0.8174, 0, 0.6905], ["As", "1b", 0.2711, 0.5, 0.9412], ["As", "1b", 0.7918, 0.5, 0.1875]]}}, "notes_on_the_results": {"notes": ["Through its 5 As, Hf1 shares edges with 4 Hf, 2 Ni and 4 Pd, and corners with 8 Hf (Hf–As–Hf 134 to 139°) and 8 Pd. Through its 5 As, Hf2 shares edges with 6 Hf, 2 Ni and 4 Pd, and corners with 4 Hf (Hf–As–Hf 138 to 139°), 2 Ni and 6 Pd. Through its 5 As, Hf3 shares edges with 4 Hf, 1 Ni and 5 Pd, and corners with 4 Hf (Hf–As–Hf 134 to 135°), 3 Ni and 5 Pd. Through its 4 As, Ni shares edges with 5 Hf and 2 Pd, and corners with 5 Hf, 2 Ni (Ni–As–Ni 107°) and 6 Pd. Through its 4 As, Pd1 shares edges with 4 Hf and 2 Pd, and corners with 6 Hf, 4 Ni and 4 Pd (Pd–As–Pd 95 to 113°). Through its 4 As, Pd2 shares edges with 4 Hf and 2 Ni, and corners with 8 Hf and 8 Pd (Pd–As–Pd 101 to 129°). Through its 4 As, Pd3 shares edges with 5 Hf and 2 Pd, and corners with 5 Hf, 2 Ni and 6 Pd (Pd–As–Pd 97 to 129°).", "The formation energy is relative to hcp Hf, ferromagnetic fcc Ni, fcc Pd (ferromagnetic in r²SCAN, unlike the real metal; the moments lower that metal by about 10 meV per Pd atom) and black As (not its usual form).", "No lower state came from starting with parallel or opposed spins.", "It has no gap, as the valence and conduction bands overlap, by at least 0.35 eV.", "With spin–orbit coupling it has no gap, as the valence and conduction bands overlap by at least 0.31 eV. Without it there is none, as they overlap by at least 0.35 eV. The two overlaps come from different k-points, so a change in them needn't all be the coupling's."]}, "run_times": {"relaxation_and_ground_state": ["The learned potential PET-OMat, first guess at the structure, which DFT may not use (11 atoms): 10 s on 4 vCPUs (AMD EPYC).", "r²SCAN single point, 5 runs (11 atoms): from 26 s to 31 s (both of those: 192 k-points, light settings) on 4 vCPUs (AMD EPYC), summing to 2.4 min.", "r²SCAN single point, 8 runs: from 17 s (11 atoms, 168 k-points, spin-polarised, light settings) to 45 s (22 atoms, 96 k-points, spin-polarised, light settings) on 16 vCPUs (AMD EPYC), summing to 4.2 min.", "r²SCAN relaxation (11 atoms, 200 k-points, 6 steps): 27 s on 16 vCPUs (AMD EPYC).", "r²SCAN single point with band energies, 3 runs (11 atoms, 240 k-points): from 16 s (bands at 43 k-points) to 69 s (bands at 1,110 k-points) on 16 vCPUs (AMD EPYC), summing to 2.0 min.", "r²SCAN single point with band energies (11 atoms, 240 k-points, bands at 10 k-points): 38 s on 4 vCPUs (AMD EPYC).", "r²SCAN single point with density of states (11 atoms, 96 k-points, 768-point k-mesh for the density of states): 25 s on 16 vCPUs (AMD EPYC).", "r²SCAN+SOC single point with density of states (11 atoms, 96 k-points, 768-point k-mesh for the density of states): 2.4 min on 16 vCPUs (AMD EPYC).", "r²SCAN+SOC single point with band energies (11 atoms, 96 k-points, bands at 16 k-points): 54 s on 16 vCPUs (Intel Xeon).", "Together these used 3.0 vCPU-hours."]}}